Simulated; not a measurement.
{"formula": "Cs3Np3SnSe8", "space_group": "R-3m", "property": "Bader charges", "method": {"name": "r²SCAN+rVV10, with Bader's analysis of the density", "program": "our DFT code", "known_error": "In our tests on over 100 crystals, our DFT code's and VASP's mean charges of an element differed by 0.01 e in the median, and by about 0.3 e at most, in perchlorates, where our DFT code's match a calculation with all the electrons."}, "notes": ["Sites are numbered by element in the order of the structure's list, and are given only where an element's atoms differ by 0.05 e or more.", "A Bader charge is not an oxidation state: in a salt it's usually smaller, and in an alloy it also counts how the atoms share the space.", "Our own script averages the atoms' charges, and gives any maximum of the density on a bond between two like atoms of a non-metal or metalloid to those atoms.", "Electrons between the atoms, as in an electride, count as an atom's unless the density has a maximum there.", "The values leave out spin–orbit coupling.", "The remaining notes are on the crystal's structure and ground state.", "A partly filled 5f shell has several states in r²SCAN, and a calculation can end in one that is up to 0.1 eV per atom above the lowest, with another gap and another ranking of the magnetic orders.", "The ground state's moments on neptunium are the spins alone, without the orbital moments that spin–orbit coupling brings. The real moments on neptunium, and their order, may be quite different, or they may vanish.", "r²SCAN+rVV10 can give a metal moments that are too large, or that the real one lacks, and can choose the wrong order."], "caution": "The crystal's structure or ground state is in some doubt; see the notes after the results.", "values": {"mean_charges_e": {"Cs": 0.79, "Np": 1.84, "Sn": 1.14, "Se": -1.13}, "charges_of_unlike_sites_e": {"Se1": -1.22, "Se2": -1.1}, "mean_basin_volumes_Å3": {"Cs": 38.6, "Np": 21.9, "Sn": 20.6, "Se": 37.5}}, "structure": {"cell": {"a": 8.492, "c": 25.162}, "sites": [["Cs", "9d", 0.5, 0, 0.5], ["Np", "9e", 0.5, 0, 0], ["Sn", "3a", 0, 0, 0], ["Se", "6c", 0, 0, 0.2708], ["Se", "18h", 0.1686, 0.8314, 0.6059]], "relaxed_in": "r²SCAN+rVV10", "starting_structure": "a calculated one from the Alexandria database"}, "ground_state": {"method": "r²SCAN+rVV10", "program": "our DFT code", "energy_above_hull_meV_per_atom": 32, "magnetic_order": "ferromagnetic", "kind_of_order_is_decided_in_this_method": false}, "notes_on_the_results": {"notes": ["The basins leave out 4% of the cell, where the density is under 0.001 electrons per bohr³.", "The remaining notes are on the crystal's structure and ground state.", "The magnetic order is undecided, since the lowest states are too close to rank with confidence.", "The ground state's Fermi level lies about 0.5 eV below a gap of about 0.7 eV, with 2 holes between them for every 15 atoms. r²SCAN puts the filled 5f levels of neptunium too high and the empty ones too low, which can close a gap, and then makes its magnetic order unreliable."]}, "run_times": {"this_property": ["Our DFT code, r²SCAN+rVV10 single point with Bader charges (15 atoms, 256 k-points, spin-polarised): 2.7 min on 16 vCPUs (Intel Xeon)."]}}